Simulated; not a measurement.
{"formula": "C10H15ClN4O2S", "space_group": "P-1", "property": "relaxed structure and formation energy", "method": {"name": "r²SCAN+rVV10", "program": "dft", "known_error": "On molecular and organic crystals with hydrogen in our tests, none with a Hubbard U, it put 14 formation energies 0.1 eV per atom below their measured enthalpies, and made volumes 5% too small, on average. Its competing phases and elements may have used any of our builds. Put on one zero, their energies agreed within 0.13 meV per atom in nine of ten, but about one magnetic run in fifty ended in another state."}, "notes": ["The hull is built from a list of measured and predicted phases of these elements, in the same method. Most of those were relaxed by a learned potential and then loosely by DFT, which in a few left the potential's cell as it was.", "The formation energy leaves out zero-point energy, which matters with so much hydrogen, and in our tests those of compounds rich in N–H bonds lay 0.06 to 0.19 eV per atom below their measured enthalpies.", "The cohesive energy is relative to free atoms, and not to free molecules.", "An organic compound can lie far above the hull and still keep, since its bonds change only over high barriers.", "The groups are judged by their atoms' distances, and leave out bonds to metals.", "A label such as C1 counts that element's sites, in the structure's order.", "The formation energy is relative to graphite, H₂ molecules, O₂ molecules, N₂ molecules, orthorhombic S₈ and Cl₂ molecules.", "Our list of phases has no other structure of this formula, so none was compared."], "caution": "Some of these results are doubtful; see the notes after them.", "values": {"formation_energy_eV_per_atom": -0.233, "energy_above_hull_meV_per_atom": 216, "cohesive_energy_eV_per_atom": 4.52, "band_gap_eV": 1.97, "gap_is_direct": false, "least_direct_gap_eV": 1.99, "density_g_per_cm3": 1.53, "volume_Å3_per_atom": 9.57, "magnetic_order": "none", "covalent_groups_of_non_metals_per_formula_unit": {"C10H15N4O2S": 1}, "dimensions_of_bonding": 0, "is_polar": false, "nearest_neighbours_Å": {"H–O": 0.98, "H–N": 1.03, "C–H": 1.08, "C–N": 1.29, "C–O": 1.33, "C–C": 1.38, "C–S": 1.67, "H–Cl": 2.06}, "neighbours": {"C1 and C8": "1 H at 1.08 to 1.09 Å, 1 N at 1.29 to 1.34 Å and 1 C at 1.38 to 1.44 Å (N–C–C 117 to 121°)", "C2": "1 O at 1.33 Å and 2 C at 1.40 and 1.42 Å", "C3": "1 N at 1.34 Å and 2 C at 1.40 and 1.48 Å", "C4 and C5": "3 C at 1.38 to 1.50 Å", "C6": "3 H (2 at 1.09 and 1 at 1.10 Å) and 1 C at 1.48 Å", "C7": "2 H at 1.09 Å (107° apart), 1 O at 1.44 Å and 1 C at 1.50 Å (O–C–C 111°)", "C9": "2 N at 1.34 and 1.38 Å (113° apart) and 1 S at 1.67 Å", "C10": "3 H (2 at 1.09 and 1 at 1.10 Å) and 1 N at 1.45 Å", "H1, H2, H3, H6, H7, H8, H9, H10, H13 and H14": "1 C at 1.08 to 1.10 Å", "H4": "1 O at 1.01 Å, facing 1 N at 1.64 Å (O–H···N 144°)", "H5 and H12": "1 N at 1.03 to 1.04 Å, facing 1 Cl at 2.06 to 2.24 Å (N–H···Cl 159 to 164°)", "H11": "1 O at 0.98 Å, facing 1 Cl at 2.10 Å (O–H···Cl 155°)", "H15": "1 N at 1.04 Å, facing 1 O at 1.76 Å (N–H···O 172°)", "O1 and O2": "1 H at 0.98 to 1.01 Å and 1 C at 1.33 to 1.44 Å", "N1 and N4": "1 H at 1.03 to 1.04 Å and 2 C at 1.34 to 1.45 Å (C–N–C 123 to 124°)", "N2": "1 C at 1.29 Å and 1 N at 1.33 Å (C–N–N 120°)", "N3": "1 H at 1.04 Å, 1 N at 1.33 Å and 1 C at 1.38 Å (N–N–C 119°)", "S": "1 C at 1.67 Å", "Cl": "2 H at 2.06 and 2.10 Å (175° apart)"}, "lowest_mixture_of_other_formulas": [{"formula": "C", "share_of_atoms": 0.288}, {"formula": "(NH4)2S", "space_group": "Fm-3m", "share_of_atoms": 0.25, "formation_energy_eV_per_atom": -0.377, "structure_is_from": "OQMD"}, {"formula": "NH4Cl", "space_group": "P-43m", "share_of_atoms": 0.182, "formation_energy_eV_per_atom": -0.706, "structure_is_from": "the Materials Project"}, {"formula": "NH4CH2O2N", "space_group": "Ibam", "share_of_atoms": 0.167, "formation_energy_eV_per_atom": -0.731, "structure_is_from": "the Materials Project"}, {"formula": "(NH4)2SO4", "space_group": "Pna2_1", "share_of_atoms": 0.114, "formation_energy_eV_per_atom": -0.92, "structure_is_from": "the Materials Project"}], "energy_above_that_mixture_meV_per_atom": 216}, "structure": {"cell": {"a": 7.555, "b": 7.925, "c": 12.3, "alpha": 76.02, "beta": 77.1, "gamma": 63.02}, "sites": [["C", "2i", 0.0312, 0.2943, 0.196], ["C", "2i", 0.0315, 0.0194, 0.684], ["C", "2i", 0.0881, 0.9701, 0.2108], ["C", "2i", 0.0891, 0.6868, 0.7016], ["C", "2i", 0.1254, 0.8452, 0.6396], ["C", "2i", 0.1814, 0.7952, 0.1574], ["C", "2i", 0.1784, 0.4971, 0.6611], ["C", "2i", 0.258, 0.8293, 0.5342], ["C", "2i", 0.42, 0.1398, 0.3254], ["C", "2i", 0.4249, 0.7326, 0.8519], ["H", "2i", 0.0638, 0.4097, 0.1427], ["H", "2i", 0.0676, 0.7813, 0.1226], ["H", "2i", 0.0958, 0.4136, 0.7076], ["H", "2i", 0.1416, 0.1504, 0.5578], ["H", "2i", 0.1998, 0.1255, 0.0772], ["H", "2i", 0.168, 0.5152, 0.5717], ["H", "2i", 0.2412, 0.667, 0.2204], ["H", "2i", 0.3015, 0.8008, 0.0905], ["H", "2i", 0.2822, 0.7967, 0.9043], ["H", "2i", 0.3402, 0.6918, 0.5046], ["H", "2i", 0.3888, 0.3549, 0.7567], ["H", "2i", 0.4134, 0.0102, 0.8047], ["H", "2i", 0.419, 0.6349, 0.8054], ["H", "2i", 0.4577, 0.3481, 0.0929], ["H", "2i", 0.4912, 0.8414, 0.3583], ["O", "2i", 0.0511, 0.1788, 0.6311], ["O", "2i", 0.3869, 0.3931, 0.6746], ["N", "2i", 0.1138, 0.1275, 0.1562], ["N", "2i", 0.277, 0.9827, 0.479], ["N", "2i", 0.4025, 0.9744, 0.3837], ["N", "2i", 0.4615, 0.8854, 0.7736], ["S", "2i", 0.3034, 0.3472, 0.3756], ["Cl", "2i", 0.3068, 0.2287, 0.9189]], "relaxed_in": "r²SCAN+rVV10", "before_relaxation": {"source": "a measured one from the Crystallography Open Database", "space_group": "P-1", "cell": {"a": 7.7, "b": 8.05, "c": 12.461, "alpha": 74.08, "beta": 75.85, "gamma": 64.49}, "sites": [["C", "2i", 0.0151, 0.3158, 0.2006], ["C", "2i", 0.0473, 0.0009, 0.6799], ["C", "2i", 0.0698, 0.998, 0.2149], ["C", "2i", 0.1014, 0.6748, 0.6968], ["C", "2i", 0.1383, 0.8348, 0.6351], ["C", "2i", 0.1633, 0.8299, 0.1613], ["C", "2i", 0.1843, 0.4936, 0.6545], ["C", "2i", 0.2678, 0.8283, 0.5279], ["C", "2i", 0.4207, 0.1479, 0.3145], ["C", "2i", 0.4343, 0.712, 0.8655], ["H", "2i", 0.049, 0.404, 0.157], ["H", "2i", 0.0717, 0.8264, 0.1215], ["H", "2i", 0.115, 0.411, 0.698], ["H", "2i", 0.143, 0.126, 0.564], ["H", "2i", 0.161, 0.146, 0.094], ["H", "2i", 0.181, 0.513, 0.576], ["H", "2i", 0.202, 0.7175, 0.2191], ["H", "2i", 0.277, 0.8363, 0.1086], ["H", "2i", 0.315, 0.7592, 0.9167], ["H", "2i", 0.327, 0.728, 0.503], ["H", "2i", 0.385, 0.359, 0.744], ["H", "2i", 0.415, 0, 0.805], ["H", "2i", 0.4227, 0.6314, 0.8247], ["H", "2i", 0.4578, 0.3591, 0.0918], ["H", "2i", 0.491, 0.857, 0.35], ["O", "2i", 0.0662, 0.1628, 0.6275], ["O", "2i", 0.3846, 0.3904, 0.67], ["N", "2i", 0.0948, 0.1549, 0.16], ["N", "2i", 0.2846, 0.9823, 0.4725], ["N", "2i", 0.4071, 0.9808, 0.3736], ["N", "2i", 0.4685, 0.8679, 0.7863], ["S", "2i", 0.3107, 0.3457, 0.3655], ["Cl", "2i", 0.2986, 0.2192, 0.9188]]}}, "measured": ["Measured at 213 K: a = 7.700 Å, b = 8.050 Å, c = 12.461 Å, α = 74.08°, β = 75.85° and γ = 64.49° (Abram et al., Journal of the Chemical Society, Dalton Transactions, 2000; COD 7009113). The relaxed volume is 4.8% smaller. In the measured cell, the relaxed fractional coordinates put every atom but H within 0.27 Å of its measured place, and every H within 0.39 Å. A measured place of H is often rough, above all where it was found with X-rays, which hardly see H and put it too near the atom that it is bonded to."], "notes_on_the_results": {"notes": ["DFT reaches this structure both by itself and after a learned potential has taken the relaxation's first steps. No distortion of lower symmetry was looked for, except any that an order of spins or orbitals brings, so the crystal may be unstable against one.", "The strongest bonds, judged by their lengths, form separate C₁₀H₁₅O₂N₄S groups and single Cl atoms, and the shortest contact between those is H–O at 1.76 Å. That joins two of one kind of part, and not parts of different kinds. Between atoms other than H it is O–N at 2.80 Å.", "No moments survive from a start with parallel spins.", "The band gap is indirect, from the zone-boundary point k = (0.5, 0.5, 0.5) to the zone-boundary point k = (0, 0, 0.5). The least direct gap lies at the zone-boundary point k = (0, 0, 0.5). Here k is in the reciprocal axes of the conventional cell.", "In our tests on crystals of molecules, so narrow a gap in r²SCAN+rVV10 was typically 25 to 40% narrower than HSE06's, which may itself be too narrow."]}, "run_times": {"relaxation_and_ground_state": ["The learned potential PET-MAD, first guess at the structure, which DFT may not use (66 atoms): 50 s on 4 vCPUs (Intel Xeon).", "r²SCAN+rVV10 single point, 2 runs (66 atoms, 18 k-points, spin-polarised): 11 to 26 s each on 16 vCPUs.", "r²SCAN+rVV10 relaxation, 5 runs (66 atoms): from 14 s (18 k-points, 2 steps) to 47 s (18 k-points, 18 steps) on 16 vCPUs (Intel Xeon), summing to 2.4 min.", "r²SCAN+rVV10 single point with band energies, 2 runs (66 atoms, 18 k-points): 23 s (bands at 38 k-points) and 52 s (bands at 96 k-points) on 16 vCPUs (Intel Xeon).", "Together these used 71 vCPU-minutes."]}}